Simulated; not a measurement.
{"property": "migration barrier of a dopant or an impurity", "host": "HfO2", "host_structure": "polar orthorhombic", "guest": "Co", "defect": "interstitial Co", "charge": 0, "unpaired_electrons": 1, "choice_of_charge": "A rough first look in r²SCAN tried the charges +3, +2, +1 and 0. This one was taken as the lowest of those over part of the gap. It needn't be the stable one at a given Fermi level.", "definition": "The highest point of the lowest path that was found on which the guest can travel without end in at least one direction, counted from the defect's lowest form (a form is a relaxed local minimum), at a fixed charge and spin. As for diffusion in equilibrium, the path needn't pass through that form, though a guest that starts there has to get out of it first. The guest may take a host atom's site while that atom stays beside it (within 3.3 Å for the lowest form, unless the path has a lower one, and about 4.7 Å on the way, or 0.3 Å more in the larger cell). It leaves out the energy to form the defect, and any trapping at others.", "method": "Plane-wave PAW DFT in our DFT code, on the host's r²SCAN lattice, with the supercell fixed and all atoms free. Forms were relaxed from many starts and joined by climbing-image elastic bands, in r²SCAN at 420 eV, in 96 sites with one mean-value k-point. The search then went on from its low forms and hops in 288 sites with the Γ point. In all it took 119 relaxations and 68 bands in r²SCAN. r²SCAN's barrier is from single points on the deciding structures, at 520 eV with one mean-value k-point. HSE06's adds to each of those the change from r²SCAN to HSE06 in the 96-site cell, where both relaxed the forms and the bands. HSE06 had no search of its own. The number of unpaired electrons was held, and a path on which it changes could be lower. There is no zero-point, thermal, spin–orbit or added dispersion term.", "known_errors": "Against measured barriers of interstitials, r²SCAN missed 13 in covalent semiconductors, mostly silicon, by 0.11 eV on average (at worst 0.75 too low); 5 of H, Li and He in TiO₂, SnO₂ and In₂O₃ by 0.42 eV on average (at worst 1.15 too low); and 10 loosely measured ones, most in nitrides, by 0.43 eV on average (at worst 1.15 too low). HSE06 did about as well. None was of a halogen or in HfO₂, ZrO₂ or Al₂O₃, and a measured barrier can include trapping or be along a harder direction. The search can miss a lower form or path. A second one, with other random starts and twice the effort, moved 3 of 97 barriers by over 0.1 eV. VASP, on the same structures, came within 0.02 eV of 18 r²SCAN barriers of closed-shell defects in hosts with a gap, on average, and 0.11 at worst.", "migration_barrier_eV": {"r2SCAN": 1.56, "HSE06": 1.6}, "r2SCAN_barrier_is_for_travel": "along [0 0 1]", "directions": {"about": "These are r²SCAN's as relaxed, and those by extent count from form A. Directions and planes are in the conventional cell, and stand for their equivalents, which together may span more dimensions than one path does. All but the lowest had a lighter search, and so are upper bounds.", "r2SCAN_barriers_by_extent_of_travel_eV": {"along [0 0 1]": 1.56, "within the (0 1 0) plane": 1.95, "in all three dimensions": 3.02}}, "path": {"about": "Structures and energies here are r²SCAN's as relaxed, before the final single points, and energies count from form A. A letter stands for all of a form's copies by symmetry, and a hop may be taken either way. Up to five of the lowest forms are listed, with those on the path. Other atoms than those named may lie well off their sites.", "forms": {"A": {"r2SCAN_energy_eV": 0.0, "is": "Co between the sites. Nearest to the guest are 5 O at 1.91 to 2.11 Å."}, "B": {"r2SCAN_energy_eV": 1.06, "is": "Co between the sites. Nearest to the guest are 5 O at 1.97 to 2.09 Å and 1 Hf at 2.33 Å."}, "C": {"r2SCAN_energy_eV": 1.47, "is": "Co between the sites. Nearest to the guest are 3 O at 1.82 to 1.99 Å and 1 Hf at 2.26 Å."}, "D": {"r2SCAN_energy_eV": 1.84, "is": "Co between the sites. Nearest to the guest are 4 O at 1.82 to 2.14 Å and 1 Hf at 2.24 Å."}}, "hops": [{"hop": 1, "between": ["A", "A"], "largest_moves": "Co by 2.9 Å", "r2SCAN_energies_along_it_eV": [0.0, 0.41, 1.14, 1.56, 1.42, 1.2, 0.38, 0.0], "is_the_highest": true, "its_moments_or_occupations_change_on_the_way": true}], "a_sequence_of_hops_that_repeats": [1], "at_the_highest_saddle": "Nearest to the guest are 3 O at 1.82 to 2.00 Å."}, "r2SCAN_as_relaxed_by_sites_in_the_supercell_eV": {"96": 1.57, "288": 1.56, "96, for the larger cell's form and saddle": 1.56}, "structures": {"about": "The cells are the host's r²SCAN ones. The atoms are those within 4.5 Å of the guest, in Å from it, as r²SCAN relaxed them. The saddle needn't lie beside the lowest form.", "space_group": "Pca2_1 (29)", "conventional_cell_ang": [[5.246, 0.0, 0.0], [0.0, 5.03, 0.0], [0.0, 0.0, 5.059]], "supercell_ang": [[10.493, 0.0, 10.118], [10.493, 0.0, -10.118], [0.0, 15.091, -10.118]], "lowest_form": ["Co 0.00 0.00 0.00", "O 1.36 0.79 -1.09", "O -0.89 -1.40 1.06", "O -0.12 1.30 1.62", "O -0.65 -1.34 -1.48", "O -1.37 1.33 -0.89", "Hf -2.40 -0.39 -0.18", "Hf 0.42 2.46 -0.21", "Hf 0.81 -0.44 2.36", "Hf 0.42 -2.72 -0.16", "Hf 0.76 -0.39 -2.81", "O 1.90 -1.92 1.14", "Hf 2.96 -0.39 -0.16", "O 1.97 -1.73 -1.47", "O 2.53 0.59 1.65", "O -2.79 0.61 1.63", "O -0.15 1.30 -3.47", "Hf -1.88 2.30 2.32", "O -0.64 -1.38 3.60", "O 1.81 3.30 1.08", "O -0.83 3.70 1.06", "Hf -1.89 2.29 -2.73", "O -3.32 -1.78 -1.47", "O -0.66 3.71 -1.48", "O -1.34 -3.71 -0.91", "O -3.52 -1.76 1.08", "Hf -1.89 -2.75 2.36", "O -0.13 -3.74 1.64", "O 2.00 3.35 -1.47", "O -4.03 0.63 -0.94", "O 3.90 1.30 -0.89", "Hf -1.88 -2.73 -2.72", "O -0.83 -1.37 -4.01", "O 2.50 0.61 -3.50", "O 1.29 0.61 4.16", "O -2.76 0.60 -3.43"], "highest_saddle": ["Co 0.00 0.00 0.00", "O 0.98 -1.47 0.45", "O -0.26 1.78 -0.55", "O -1.92 -0.53 0.20", "Hf 1.94 0.43 1.12", "Hf -1.48 0.54 -1.79", "O 0.28 1.51 2.13", "Hf -1.00 -2.25 0.93", "O -0.49 -1.21 -2.35", "Hf 1.29 -2.23 -1.64", "O -0.47 -1.22 2.76", "O 2.13 -0.50 -2.30", "Hf -1.05 2.91 0.95", "O 2.67 1.87 -0.31", "O -2.73 1.80 -0.40", "O 0.20 1.47 -2.94", "Hf 1.25 2.84 -1.60", "O 3.48 -0.53 0.18", "O 0.04 -3.59 -0.38", "Hf -1.33 0.50 3.42", "O 2.21 -0.50 2.93", "O -2.40 1.86 2.15", "Hf -3.68 0.50 0.91", "O 0.75 3.87 0.21", "O -3.16 -0.50 -2.40", "O -2.59 -3.18 -0.36", "O -3.10 -0.49 2.74", "O 2.95 1.89 2.27", "O 2.70 -3.20 -0.39", "O 0.20 -3.62 2.18", "Hf 3.90 0.51 -1.63", "Hf 1.26 -2.23 3.44", "O -2.46 1.96 -2.96", "O 2.83 1.87 -2.87", "Hf 1.61 0.50 -4.16"]}, "warnings_in_any_run_including_those_set_aside": {"cutoff_below_recommended": "The cutoff of 420 eV is below the recommended 500 eV.", "changed_orbitals": "An atom's p, d or f electrons moved to other orbitals or atoms between two SCF runs.", "lost_moment": "An atom or the cell lost its initial magnetic moment.", "changed_spin": "The magnetic moment of an atom or the cell changed by 0.6 Bohr magnetons between two SCF runs.", "neb_electronic_states": "The barrier may be based on energies from two different electronic states.", "neb_end_point": "The last end point is at least 0.606 eV higher than another geometry on the same side of the energy maximum, so the barrier from this end point is underestimated."}, "run_times": ["a first look at one charge, with several r²SCAN relaxations side by side, in our DFT code (97 atoms): 979 s on 16 vCPUs (AMD EPYC).", "a stretch of the search, which is many r²SCAN relaxations and elastic bands, in our DFT code, 8 runs (97 atoms): 4,568 to 8,011 s each on 16 vCPUs (AMD EPYC).", "r²SCAN single point, in our DFT code, 2 runs (97 atoms): 33 to 39 s each on 16 vCPUs (AMD EPYC).", "a stretch of the search, which is many r²SCAN relaxations and elastic bands, in our DFT code, 3 runs (289 atoms): 4,657 to 9,706 s each on 32 vCPUs (AMD EPYC).", "r²SCAN single point, at the higher cutoff and on the finer mesh, in our DFT code, 2 runs (289 atoms): 474 to 622 s each on 16 vCPUs (AMD EPYC).", "relaxations in r²SCAN and then in HSE06, in our DFT code (97 atoms): 467 s on 16 vCPUs (AMD EPYC).", "elastic bands in r²SCAN and then in HSE06, with their ends' relaxations, in our DFT code (97 atoms): 2,091 s on 16 vCPUs (AMD EPYC).", "elastic bands in r²SCAN and then in HSE06, with their ends' relaxations, in our DFT code (97 atoms): 2,454 s on 32 vCPUs (AMD EPYC).", "HSE06 single point, in our DFT code (97 atoms): 354 s on 16 vCPUs (AMD EPYC)."]}